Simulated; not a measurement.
{"formula": "La7Ni3", "space_group": "P6_3mc", "property": "shifts of the vibrations at Γ with pressure", "method": {"name": "harmonic modes at Γ, from force constants by perturbation theory in r²SCAN, in cells with 2% less and more volume, with the shape and atoms relaxed", "program": "The DFT code, with our own scripts for the modes and their slopes", "known_error": "In our only test on a metal, Sb, the slope was nearly twice the measured one, while in 14 insulators without moments, half of 62 measured slopes, all under 10 cm⁻¹ per GPa, were met within 0.4."}, "notes": ["A Grüneisen parameter is −d ln ν/d ln V, and a slope is that times the frequency over the bulk modulus, both at zero pressure and 0 K.", "Under 50 cm⁻¹ neither a Grüneisen parameter nor a slope counts as a value, since a small error in the forces can change them much.", "In our tests, two codes' Grüneisen parameters differed by up to 0.15 for lines above 170 cm⁻¹, and mostly by up to 0.4 for those from 90 to 150, and none under 90 was compared. For a line near 90 cm⁻¹ that pressure softens fast, they were −5.9 and −4.4.", "In our tests on 20 non-magnetic metals in r²SCAN, 1.5 times the k-points along each axis changed the highest line's Grüneisen parameter by 3% or less in 18, and by 10 and 14% in the other two.", "The k-points can move a metal's low modes far: in our tests a denser mesh raised one by half in one metal, and made a large imaginary one real in another."], "caution": "Some of these results are doubtful; see the notes after them.", "structure": {"cell": {"a": 10.026, "c": 6.533}, "sites": [["La", "2b", "1/3", "2/3", 0], ["La", "6c", 0.1257, 0.8743, 0.2274], ["La", "6c", 0.4627, 0.5373, 0.546], ["Ni", "6c", 0.1873, 0.8127, 0.7703]], "relaxed_in": "r²SCAN", "starting_structure": "a measured one from the Crystallography Open Database"}, "values": {"highest_mode_slope_cm-1_per_GPa": 2.5, "highest_mode_gruneisen_parameter": 0.8, "least_gruneisen_parameter_of_modes_from_50_cm-1": 0.1, "modes": [{"frequency_cm-1": 34, "symmetry": "E2", "allowed_in": "Raman", "gruneisen_parameter": null, "slope_cm-1_per_GPa": null, "kinetic_energy_and_motion": "La 93%"}, {"frequency_cm-1": 37, "symmetry": "B2", "allowed_in": "neither Raman nor infrared", "gruneisen_parameter": null, "slope_cm-1_per_GPa": null, "kinetic_energy_and_motion": "La 98%"}, {"frequency_cm-1": 38, "symmetry": "A2", "allowed_in": "neither Raman nor infrared", "gruneisen_parameter": null, "slope_cm-1_per_GPa": null, "kinetic_energy_and_motion": "La 93%"}, {"frequency_cm-1": 40, "symmetry": "A1", "allowed_in": "Raman and infrared", "gruneisen_parameter": null, "slope_cm-1_per_GPa": null, "kinetic_energy_and_motion": "La 88%"}, {"frequency_cm-1": 42, "symmetry": "E1", "allowed_in": "Raman and infrared", "gruneisen_parameter": null, "slope_cm-1_per_GPa": null, "kinetic_energy_and_motion": "La 96%"}, {"frequency_cm-1": 50, "symmetry": "E2", "allowed_in": "Raman", "gruneisen_parameter": null, "slope_cm-1_per_GPa": null, "kinetic_energy_and_motion": "La 92%"}, {"frequency_cm-1": 51, "symmetry": "E1", "allowed_in": "Raman and infrared", "gruneisen_parameter": 2.1, "slope_cm-1_per_GPa": 2.5, "kinetic_energy_and_motion": "La 97%"}, {"frequency_cm-1": 55, "symmetry": "E2", "allowed_in": "Raman", "gruneisen_parameter": 0.9, "slope_cm-1_per_GPa": 1.2, "kinetic_energy_and_motion": "La 99%"}, {"frequency_cm-1": 56, "symmetry": "A2", "allowed_in": "neither Raman nor infrared", "gruneisen_parameter": 1.2, "slope_cm-1_per_GPa": 1.7, "kinetic_energy_and_motion": "La 65%, Ni 35%"}, {"frequency_cm-1": 61, "symmetry": "E1", "allowed_in": "Raman and infrared", "gruneisen_parameter": 0.9, "slope_cm-1_per_GPa": 1.4, "kinetic_energy_and_motion": "La 70%, Ni 30%"}, {"frequency_cm-1": 68, "symmetry": "B1", "allowed_in": "neither Raman nor infrared", "gruneisen_parameter": 1.0, "slope_cm-1_per_GPa": 1.6, "kinetic_energy_and_motion": "La 73%, Ni 27%"}, {"frequency_cm-1": 69, "symmetry": "B1", "allowed_in": "neither Raman nor infrared", "gruneisen_parameter": 0.5, "slope_cm-1_per_GPa": 0.8, "kinetic_energy_and_motion": "La 91%"}, {"frequency_cm-1": 70, "symmetry": "E2", "allowed_in": "Raman", "gruneisen_parameter": 1.4, "slope_cm-1_per_GPa": 2.4, "kinetic_energy_and_motion": "La 75%, Ni 25%"}, {"frequency_cm-1": 71, "symmetry": "E1", "allowed_in": "Raman and infrared", "gruneisen_parameter": 2.3, "slope_cm-1_per_GPa": 3.9, "kinetic_energy_and_motion": "Ni 64%, La 36%"}, {"frequency_cm-1": 74, "symmetry": "E2", "allowed_in": "Raman", "gruneisen_parameter": 1.4, "slope_cm-1_per_GPa": 2.4, "kinetic_energy_and_motion": "La 61%, Ni 39%"}, {"frequency_cm-1": 79, "symmetry": "E2", "allowed_in": "Raman", "gruneisen_parameter": 1.5, "slope_cm-1_per_GPa": 2.9, "kinetic_energy_and_motion": "La 68%, Ni 32%"}, {"frequency_cm-1": 82, "symmetry": "B2", "allowed_in": "neither Raman nor infrared", "gruneisen_parameter": 0.1, "slope_cm-1_per_GPa": 0.2, "kinetic_energy_and_motion": "La 60%, Ni 40%"}, {"frequency_cm-1": 82, "symmetry": "A1", "allowed_in": "Raman and infrared", "gruneisen_parameter": 0.6, "slope_cm-1_per_GPa": 1.2, "kinetic_energy_and_motion": "La 75%, Ni 25%"}, {"frequency_cm-1": 85, "symmetry": "B1", "allowed_in": "neither Raman nor infrared", "gruneisen_parameter": 2.3, "slope_cm-1_per_GPa": 4.7, "kinetic_energy_and_motion": "La 78%, Ni 22%"}, {"frequency_cm-1": 87, "symmetry": "E1", "allowed_in": "Raman and infrared", "gruneisen_parameter": 0.9, "slope_cm-1_per_GPa": 1.8, "kinetic_energy_and_motion": "La 86%"}, {"frequency_cm-1": 89, "symmetry": "A1", "allowed_in": "Raman and infrared", "gruneisen_parameter": 0.4, "slope_cm-1_per_GPa": 0.8, "kinetic_energy_and_motion": "La 90%"}, {"frequency_cm-1": 91, "symmetry": "E1", "allowed_in": "Raman and infrared", "gruneisen_parameter": 1.2, "slope_cm-1_per_GPa": 2.6, "kinetic_energy_and_motion": "La 89%"}, {"frequency_cm-1": 94, "symmetry": "E2", "allowed_in": "Raman", "gruneisen_parameter": 1.7, "slope_cm-1_per_GPa": 3.8, "kinetic_energy_and_motion": "La 69%, Ni 31%"}, {"frequency_cm-1": 95, "symmetry": "A1", "allowed_in": "Raman and infrared", "gruneisen_parameter": 1.4, "slope_cm-1_per_GPa": 3.3, "kinetic_energy_and_motion": "La 63%, Ni 37%"}, {"frequency_cm-1": 95, "symmetry": "B1", "allowed_in": "neither Raman nor infrared", "gruneisen_parameter": 0.4, "slope_cm-1_per_GPa": 0.8, "kinetic_energy_and_motion": "La 100%"}, {"frequency_cm-1": 97, "symmetry": "B2", "allowed_in": "neither Raman nor infrared", "gruneisen_parameter": 2.6, "slope_cm-1_per_GPa": 6.2, "kinetic_energy_and_motion": "Ni 58%, La 42%"}, {"frequency_cm-1": 101, "symmetry": "E2", "allowed_in": "Raman", "gruneisen_parameter": 0.8, "slope_cm-1_per_GPa": 2.0, "kinetic_energy_and_motion": "La 85%, Ni 15%"}, {"frequency_cm-1": 102, "symmetry": "E1", "allowed_in": "Raman and infrared", "gruneisen_parameter": 1.1, "slope_cm-1_per_GPa": 2.6, "kinetic_energy_and_motion": "Ni 58%, La 42%"}, {"frequency_cm-1": 102, "symmetry": "A2", "allowed_in": "neither Raman nor infrared", "gruneisen_parameter": 1.4, "slope_cm-1_per_GPa": 3.4, "kinetic_energy_and_motion": "Ni 58%, La 42%"}, {"frequency_cm-1": 107, "symmetry": "A1", "allowed_in": "Raman and infrared", "gruneisen_parameter": 0.3, "slope_cm-1_per_GPa": 0.7, "kinetic_energy_and_motion": "La 90%"}, {"frequency_cm-1": 107, "symmetry": "B1", "allowed_in": "neither Raman nor infrared", "gruneisen_parameter": 0.9, "slope_cm-1_per_GPa": 2.3, "kinetic_energy_and_motion": "La 85%, Ni 15%"}, {"frequency_cm-1": 111, "symmetry": "E1", "allowed_in": "Raman and infrared", "gruneisen_parameter": 1.4, "slope_cm-1_per_GPa": 3.8, "kinetic_energy_and_motion": "La 63%, Ni 37%"}, {"frequency_cm-1": 117, "symmetry": "E2", "allowed_in": "Raman", "gruneisen_parameter": 0.6, "slope_cm-1_per_GPa": 1.7, "kinetic_energy_and_motion": "Ni 59%, La 41%"}, {"frequency_cm-1": 119, "symmetry": "B1", "allowed_in": "neither Raman nor infrared", "gruneisen_parameter": 0.8, "slope_cm-1_per_GPa": 2.2, "kinetic_energy_and_motion": "Ni 76%, La 24%"}, {"frequency_cm-1": 122, "symmetry": "E2", "allowed_in": "Raman", "gruneisen_parameter": 1.2, "slope_cm-1_per_GPa": 3.5, "kinetic_energy_and_motion": "Ni 81%, La 19%"}, {"frequency_cm-1": 130, "symmetry": "E1", "allowed_in": "Raman and infrared", "gruneisen_parameter": 1.0, "slope_cm-1_per_GPa": 3.1, "kinetic_energy_and_motion": "Ni 62%, La 38%"}, {"frequency_cm-1": 133, "symmetry": "A1", "allowed_in": "Raman and infrared", "gruneisen_parameter": 0.8, "slope_cm-1_per_GPa": 2.7, "kinetic_energy_and_motion": "Ni 91%"}, {"frequency_cm-1": 135, "symmetry": "B1", "allowed_in": "neither Raman nor infrared", "gruneisen_parameter": 0.8, "slope_cm-1_per_GPa": 2.5, "kinetic_energy_and_motion": "Ni 51%, La 49%"}], "bulk_modulus_GPa": 41, "percent_change_of_axes_for_1_percent_of_volume": {"a": 0.31, "c": 0.39}}, "ground_state": {"method": "r²SCAN", "program": "dft", "energy_above_hull_meV_per_atom": 0, "magnetic_order": "none"}, "notes_on_the_results": {"notes": ["If it's really a metal, free electrons largely hide the infrared lines.", "A separate calculation of its harmonic spectrum, by frozen waves, found no imaginary mode at its own wavevectors."]}, "run_times": {"this_property": ["r²SCAN relaxation in a fixed cell, 5 runs (20 atoms, 200 k-points): from 37 s (2 steps) to 2.6 min (5 steps) on 16 vCPUs, summing to 6.4 min.", "r²SCAN DFPT Γ-point phonons with their ground state, 3 runs (20 atoms, 200 k-points): 97 min to 1.8 h each on 16 vCPUs (AMD EPYC), summing to 5.2 h.", "Together these used 85 vCPU-hours."]}}